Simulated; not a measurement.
{"formula": "MnPtTiO6", "space_group": "P-31c", "property": "band gap", "method": {"name": "HSE06, without phonons or spin–orbit coupling, but for the values that name the coupling", "program": "dft", "known_error": "In our tests on 44 magnetic insulators of 3d metals, HSE06 missed the measured gap, mostly an edge of absorption, by 0.7 eV on average, and was usually too wide."}, "notes": ["HSE06's band edges were sought on its k-mesh, at points where the ground state's bands lie at or near their edges, and where its own levels pointed to a narrower gap. So a place that symmetry doesn't fix is usually taken from those bands, and is only rough.", "That is with the moments along c, and is only an estimate, since a magnet's band edges may be other states in the two methods.", "Coordinates of k are in the reciprocal axes of the conventional cell.", "The remaining notes are on the crystal's structure and ground state.", "r²SCAN+U can choose the wrong magnetic order, or give one to a crystal that really has none."], "structure": {"cell": {"a": 4.892, "c": 8.624}, "sites": [["Mn", "2b", 0, 0, 0], ["Pt", "2c", "1/3", "2/3", 0.25], ["Ti", "2d", "2/3", "1/3", 0.25], ["O", "12i", 0.0103, 0.3318, 0.6227]], "relaxed_in": "r²SCAN+U (U = 1.7 eV on Mn and 1.4 eV on Ti)", "starting_structure": "a calculated one from the Alexandria database"}, "values": {"band_gap_eV": 2.07, "gap_type": "indirect", "valence_top_at": "near k = (0.49, −0.14, 0.44)", "conduction_bottom_at": "Γ", "least_direct_gap_eV": 2.32, "least_direct_gap_at": "near k = (0.26, 0.22, 0.47)", "band_gap_with_spin_orbit_eV": 2.01, "sizes_of_the_largest_moments_within_atomic_spheres_μB": {"Mn": 2.64}}, "ground_state": {"method": "r²SCAN+U", "program": "dft", "energy_above_hull_meV_per_atom": 102, "band_gap_eV": 1.05, "band_gap_with_spin_orbit_eV": 0.99, "magnetic_order": "antiferromagnetic"}, "notes_on_the_results": {"notes": ["The gap with spin–orbit coupling is HSE06's, less the 0.06 eV that the coupling takes from the gap in r²SCAN+U on this structure."]}, "run_times": {"this_property": ["HSE06 single point with band energies (18 atoms, 48 k-points, bands at 4 k-points, spin-polarised): 30 s on 16 vCPUs (AMD EPYC)."]}}